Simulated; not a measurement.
{"formula": "FeRuTe4", "space_group": "P2/m", "property": "electronic permittivity and Born charges", "method": {"name": "HSE06 perturbation theory, with the ions held, on the structure from r²SCAN", "program": "dft", "known_error": "In our tests of HSE06 on 19 crystals without moments, the electronic permittivity was typically 2% from the measured one, and at worst 35% too low."}, "notes": ["The indices and the reflectance, at normal incidence, hold well below the gap and above the vibrations, and the polarisability is by Clausius and Mossotti's relation. A single permittivity is a mean over directions, and the single index and the reflectance follow from the mean electronic permittivity. The principal indices are listed lowest first, and the birefringence is their spread.", "Tensors have x along a and y in the plane of a and b, and a Born tensor is that of the atom at its site's listed position, with a row for each direction of the field. An element's sites are numbered in the structure's order.", "The structure's stability wasn't tested in HSE06.", "The values leave out spin–orbit coupling."], "caution": "Some of these results are doubtful; see the notes after them.", "values": {"electronic_permittivity": 14.9, "refractive_index": 3.86, "principal_refractive_indices": [3.568, 3.837, 4.151], "birefringence": 0.583, "reflectance_below_the_gap": 0.346, "electronic_polarisability_Å3_per_formula_unit": 26.2, "electronic_permittivity_tensor": [[17.0, 0, 0.7], [0, 12.7, 0], [0.7, 0, 15.0]], "born_charges_e": [{"site": "Fe", "mean": -3.61, "tensor": [[-4.18, 0, 0], [0, -2.64, 0], [-0.77, 0, -4.02]]}, {"site": "Ru", "mean": -4.07, "tensor": [[-4.43, 0, -0.04], [0, -3.13, 0], [1.22, 0, -4.65]]}, {"site": "Te1", "mean": 1.96, "tensor": [[2.17, 0, -0.4], [0, 1.46, 0], [-0.71, 0, 2.25]]}, {"site": "Te2", "mean": 1.88, "tensor": [[2.13, 0, 0.42], [0, 1.42, 0], [0.49, 0, 2.08]]}]}, "structure": {"cell": {"a": 5.299, "b": 3.96, "c": 6.347, "beta": 90.15}, "sites": [["Fe", "1a", 0, 0, 0], ["Ru", "1h", 0.5, 0.5, 0.5], ["Te", "2m", 0.2161, 0, 0.3603], ["Te", "2n", 0.2732, 0.5, 0.8695]], "relaxed_in": "r²SCAN", "starting_structure": "a calculated one from the Open Quantum Materials Database"}, "ground_state": {"method": "r²SCAN", "program": "dft", "energy_above_hull_meV_per_atom": 20, "magnetic_order": "none"}, "notes_on_the_results": {"notes": ["Where the gap without exact exchange is narrow or closed, as it is here, HSE06's electronic permittivity can be far off.", "The remaining notes are on the crystal's structure and ground state.", "In r²SCAN, a gap as narrow as this crystal's is often half the real one, or less."]}, "run_times": {"this_property": ["HSE06 single point (6 atoms, 60 k-points): 22 s on 16 vCPUs (Intel Xeon).", "HSE06 DFPT permittivity and Born charges with their ground state (6 atoms, 60 k-points, further k-points of its own for the field's response): 2.2 min on 16 vCPUs (AMD EPYC).", "Together these used 42 vCPU-minutes."]}}